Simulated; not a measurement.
{"formula": "Tl3BiPa2O9", "space_group": "P-3m1", "property": "spin–orbit splittings at the band edges", "method": {"name": "r²SCAN with spin–orbit coupling", "program": "dft", "known_error": "In our tests on 11 semiconductors with no atom heavier than tellurium, r²SCAN's split-off energies were typically 5% under the measured ones (in Carrier and Wei, arXiv:cond-mat/0403409), while its gaps are usually too narrow, and its spin splittings have had only one test against measurement (Sakano et al., arXiv:1205.3005)."}, "notes": ["The bands, and so the gap, were made self-consistent with spin–orbit coupling, with no atom moved.", "The crystal has an inversion, which with time reversal keeps every level twofold, so no band's spins are split.", "The remaining notes are on the crystal's structure and ground state.", "Few compounds of Pa have been made, so a missing competing phase is likelier than usual.", "Where empty 5f levels set the gap, that in r²SCAN can be far narrower than a hybrid functional's, and we haven't tested it against measurement."], "values": {"r²SCAN_gap_without_the_coupling_eV": 1.46, "r²SCAN_gap_with_the_coupling_eV": 1.47, "valence_top_at": "L", "conduction_bottom_at": "L", "valence_spin_splitting_meV": 0, "valence_spin_splitting_coefficient_α_eV_Å": 0, "conduction_spin_splitting_meV": 0, "conduction_spin_splitting_coefficient_α_eV_Å": 0}, "structure": {"cell": {"a": 6.11, "c": 7.49}, "sites": [["Tl", "1a", 0, 0, 0], ["Tl", "2d", "1/3", "2/3", 0.3361], ["Bi", "1b", 0, 0, 0.5], ["Pa", "2d", "1/3", "2/3", 0.8282], ["O", "3e", 0.5, 0, 0], ["O", "6i", 0.164, 0.836, 0.6637]], "relaxed_in": "r²SCAN", "starting_structure": "a calculated one from the Alexandria database"}, "ground_state": {"method": "r²SCAN", "program": "dft", "energy_above_hull_meV_per_atom": 63, "magnetic_order": "none"}, "notes_on_the_results": {"notes": ["Without the coupling, neither edge is a threefold level that lies clear of the other bands, so no split-off energy is given."]}, "run_times": {"this_property": ["r²SCAN+SOC single point with band energies (15 atoms, 36 k-points, with a search for the band edges over many further k-points): 35 s on 16 vCPUs (Intel Xeon)."]}}